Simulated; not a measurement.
{"material": "amorphous SiO₂/largely crystalline HfO₂ with an oxide layer of 50% Nb and 50% Sc", "family": "dipole layers between amorphous silica and largely crystalline hafnia", "design": {"dopant": "Sc", "codopant": "Nb", "share": 50}, "added_cations_1e14_per_cm2": {"Nb": 3.63, "Sc": 3.63}, "method": "Learned potentials made this structure. NEP89 quenched the two films, and PET-MAD relaxed them, and then, with every mass set to 25 u, melted the middle of the stack at 5000 K, held it at 3200 K for 4.5 ps, cooled it to 1400 K in 9 ps and then to 100 K, and relaxed it. r²SCAN at 500 eV (PAW, Γ point, dipole correction) then relaxed it for up to 12 steps, towards 0.12 eV/Å. Atoms tagged 0 stayed where the potentials put them, and those tagged 2 moved as one body. The undoped stacks' and crystalline oxides' values were calculated beforehand in the DFT code, with the same PAW files. A threshold shift is the vacuum step of a blank, which is the same stack with a layer of HfO₂, less this stack's.", "check_against_measurements": "This method missed its check: for six elements, differences between mean shifts were 0.32 V off, where 0.25 was allowed and predicting no change gives 0.44. That supports a large change's direction, and not its size. The other quantities are unchecked. No measured shift was compared for Nb. Measured with Sc alone, in other stacks: −0.05 V for a whole film of its oxide, with fixed charge taken out (Adachi et al., ECS Transactions 11(4), 157, 2007).", "limits": "There is no silicon channel, gate metal or fixed charge, and the layer was put at the interface by hand. The potentials have no explicit long-range electrostatics. PET-MAD's energies favour large dipoles more than r²SCAN's do, so it probably exaggerates differences between layers. The slab's free faces can set its gap. The melt's height is fixed by an assumed volume for each oxide, which the added thickness mostly repeats.", "note": "This is one small glass. Its step scatters from glass to glass by 0.6 to 1.2 V, depending on the layer, so only the mean of many is a prediction. A state's shares are as the DFT code divides it among the atoms, and another division would give other shares.", "zero_of_the_shifts": "The blank only adds HfO₂ to HfO₂, which should shift nothing, yet its vacuum step lies 0.26 ± 0.05 V from that of the stack with no layer, for an unknown cause. So the zero of these shifts is unsure by about that much, and those from the blank were mostly more negative than the measured ones. This layer's mean shift is negative from the blank and positive from the stack with no layer, so the calculation doesn't show which way it moves a threshold.", "threshold_shift_of_all_cells_V": {"mean": -0.1, "standard_error": 0.065, "cells": 128, "mean_from_the_stack_with_no_layer": 0.164}, "r2SCAN": {"vacuum_step_hafnia_less_silica_eV": -1.508, "slab_gap_eV": 3.207, "highest_filled_state_shares": {"O": 0.94, "Si": 0.0, "Hf": 0.05, "Nb": 0.0, "Sc": 0.0}, "lowest_empty_state_shares": {"O": 0.31, "Si": 0.0, "Hf": 0.07, "Nb": 0.63, "Sc": 0.0}, "threshold_shift_V": 0.242, "largest_force_left_eV_per_angstrom": 0.042, "dopants": {"Nb": {"effective_coordination_number": 5.05, "oxygen_bond_angstrom": 1.946, "share_of_its_oxygens_on_Si": 0.14, "share_of_its_oxygens_on_Hf": 0.68}, "Sc": {"effective_coordination_number": 4.84, "oxygen_bond_angstrom": 2.037, "share_of_its_oxygens_on_Si": 0.59, "share_of_its_oxygens_on_Hf": 0.35}}, "Si_O_Si_bridges": 41, "oxygens_on_one_Si": 14, "O_O_bonds": 0}, "structure_from_the_learned_potentials": {"cell_angstrom": [10.5, 10.5, 29.0], "elements": "O O Si O O O O O O Si Si O Si Si Si O O O Si O O O Si O O O Si Si O O Si O O O Si O Si O O Si O O O O O Si O Si O Si Si O O Si Si Si O O O O O Si O O O O Si Si O O O O Hf O O Hf Hf O O Hf O O O Hf O O O O O O O O O Hf O O O Hf Hf O O Hf O Hf O O Hf O Hf O Hf O O O Hf O Hf Hf O O O O O Hf Hf O Hf Hf Hf Hf O O O O O O Hf O O O O Hf O O O O Nb Sc O O Nb O O O O O Sc Sc O O Sc Nb Nb O O O O O", "tags": "011110111000001011111011111000010110111000100010011000110110111011010101211221211111222112112222112221111222212121111222221121121111112211222222111111111111111111111111", "positions_angstrom": [[4.499, 5.243, 7.954], [1.755, 2.685, 9.904], [7.747, 6.929, 9.467], [8.584, 7.596, 13.268], [4.116, 5.377, 18.06], [5.368, 9.921, 7.784], [6.228, 6.458, 9.462], [10.422, 3.134, 11.779], [2.031, 1.596, 12.496], [0.792, 3.009, 8.605], [7.914, 2.068, 6.33], [8.447, 5.785, 8.464], [2.76, 0.124, 5.59], [0.438, 2.083, 5.82], [8.798, 10.45, 11.959], [2.792, 8.955, 5.177], [9.273, 4.49, 16.809], [10.022, 0.229, 15.989], [9.447, 7.611, 11.878], [7.27, 9.938, 11.772], [8.896, 2.659, 14.986], [0.823, 3.657, 5.435], [3.726, 8.241, 10.65], [6.18, 0.556, 9.779], [5.254, 8.7, 10.937], [7.802, 3.598, 10.992], [1.533, 2.892, 11.544], [3.788, 9.513, 7.978], [1.086, 4.467, 7.886], [6.609, 2.054, 5.325], [2.963, 7.455, 6.008], [7.537, 5.841, 15.078], [4.731, 3.863, 5.7], [2.286, 4.162, 12.153], [4.859, 5.641, 9.497], [4.02, 1.155, 5.172], [1.601, 7.656, 12.924], [6.288, 7.076, 17.501], [7.487, 8.588, 9.431], [8.201, 5.135, 7.007], [9.337, 1.757, 5.577], [6.716, 5.608, 6.438], [5.214, 4.305, 10.384], [8.079, 3.522, 7.034], [2.84, 0.066, 7.209], [6.01, 0.874, 8.2], [5.85, 3.223, 12.786], [5.057, 2.26, 5.858], [9.622, 5.495, 6.236], [9.197, 2.782, 10.756], [6.353, 4.116, 11.56], [3.342, 8.028, 7.485], [1.396, 0.926, 5.13], [5.08, 5.308, 6.425], [10.0, 3.683, 15.577], [6.528, 9.547, 10.402], [7.493, 1.018, 7.521], [4.292, 0.727, 13.935], [2.745, 8.328, 11.969], [1.676, 6.366, 6.024], [3.76, 6.673, 10.146], [2.814, 1.392, 13.923], [9.785, 3.067, 9.269], [4.261, 6.503, 5.627], [3.306, 9.363, 9.537], [2.274, 6.571, 13.946], [0.707, 5.04, 6.374], [0.906, 1.031, 16.278], [0.707, 1.94, 7.402], [0.447, 6.98, 12.003], [5.08, 1.998, 7.471], [3.207, 2.89, 14.525], [9.105, 4.713, 22.331], [4.934, 6.142, 14.778], [0.455, 3.171, 18.656], [3.854, 2.126, 23.437], [7.354, 2.127, 23.439], [2.093, 10.27, 20.167], [5.602, 6.075, 23.812], [1.0, 6.79, 15.761], [1.308, 0.61, 17.809], [4.001, 10.342, 18.302], [7.237, 4.735, 18.315], [0.593, 1.319, 19.806], [0.35, 8.849, 22.055], [9.106, 3.271, 23.861], [3.853, 8.848, 22.052], [3.61, 2.854, 18.24], [5.832, 2.252, 19.326], [3.857, 6.127, 21.853], [2.214, 2.243, 20.264], [6.506, 5.646, 12.177], [7.348, 8.847, 22.054], [9.098, 9.961, 22.338], [7.351, 6.129, 21.853], [9.099, 0.827, 23.811], [2.079, 7.581, 20.018], [0.172, 6.897, 19.58], [5.601, 9.965, 22.341], [7.358, 3.598, 22.045], [2.102, 3.268, 23.854], [9.007, 3.616, 18.742], [5.637, 10.293, 20.195], [3.903, 1.264, 19.743], [0.697, 2.677, 16.157], [0.354, 6.129, 21.852], [5.606, 4.715, 22.33], [5.602, 0.83, 23.818], [0.35, 7.372, 23.441], [9.101, 10.136, 20.251], [3.852, 7.373, 23.441], [0.282, 8.552, 18.557], [9.097, 8.517, 23.866], [5.479, 4.975, 20.177], [7.134, 6.241, 19.794], [5.708, 7.669, 19.954], [8.122, 6.347, 16.893], [0.352, 2.125, 23.435], [2.101, 6.073, 23.808], [3.856, 3.597, 22.043], [2.102, 0.826, 23.808], [0.349, 0.878, 21.852], [2.333, 8.015, 16.501], [7.568, 0.71, 19.688], [7.348, 7.372, 23.442], [2.316, 4.99, 20.006], [2.072, 4.302, 18.134], [2.101, 9.96, 22.336], [4.141, 6.877, 16.491], [3.806, 6.453, 19.862], [9.06, 2.15, 20.044], [9.088, 5.028, 20.196], [3.836, 7.829, 18.374], [0.743, 5.923, 17.949], [3.859, 0.878, 21.854], [2.101, 8.516, 23.864], [2.148, 9.078, 18.478], [8.659, 7.076, 18.804], [7.349, 0.878, 21.855], [0.354, 3.598, 22.041], [5.599, 8.52, 23.87], [2.105, 4.712, 22.33], [9.102, 6.075, 23.81], [5.604, 3.273, 23.856], [6.438, 1.327, 15.284], [9.598, 7.426, 16.063], [5.532, 9.023, 18.416], [2.231, 4.587, 14.038], [2.489, 5.316, 16.2], [5.603, 3.574, 16.443], [5.361, 3.762, 18.208], [8.683, 6.743, 10.762], [8.976, 1.192, 10.949], [0.785, 8.42, 14.141], [8.167, 1.808, 17.662], [5.968, 8.378, 13.68], [5.681, 9.911, 14.855], [5.24, 2.704, 14.524], [4.984, 8.87, 16.384], [9.053, 0.202, 13.517], [9.37, 9.024, 14.627], [8.195, 1.079, 15.906], [6.49, 6.639, 13.766], [7.121, 9.887, 18.158], [9.717, 9.177, 11.47], [0.276, 4.815, 14.72], [1.933, 0.656, 15.088], [7.689, 9.733, 15.576]]}, "structure_after_r2SCAN": {"cell_angstrom": [10.5, 10.5, 29.0], "elements": "O O Si O O O O O O Si Si O Si Si Si O O O Si O O O Si O O O Si Si O O Si O O O Si O Si O O Si O O O O O Si O Si O Si Si O O Si Si Si O O O O O Si O O O O Si Si O O O O Hf O O Hf Hf O O Hf O O O Hf O O O O O O O O O Hf O O O Hf Hf O O Hf O Hf O O Hf O Hf O Hf O O O Hf O Hf Hf O O O O O Hf Hf O Hf Hf Hf Hf O O O O O O Hf O O O O Hf O O O O Nb Sc O O Nb O O O O O Sc Sc O O Sc Nb Nb O O O O O", "tags": "011110111000001011111011111000010110111000100010011000110110111011010101211221211111222112112222112221111222212121111222221121121111112211222222111111111111111111111111", "positions_angstrom": [[4.499, 5.243, 7.954], [1.81, 2.636, 9.837], [7.82, 6.986, 9.42], [8.849, 7.631, 13.154], [4.536, 5.42, 17.886], [5.368, 9.921, 7.784], [6.283, 6.559, 9.387], [10.586, 3.098, 11.774], [2.274, 1.583, 12.391], [0.792, 3.009, 8.605], [7.914, 2.068, 6.33], [8.447, 5.785, 8.464], [2.76, 0.124, 5.59], [0.438, 2.083, 5.82], [8.999, 10.46, 11.868], [2.792, 8.955, 5.177], [9.679, 4.498, 16.631], [10.353, 0.224, 15.85], [9.68, 7.649, 11.746], [7.462, 9.958, 11.712], [9.231, 2.668, 14.819], [0.823, 3.657, 5.435], [3.882, 8.277, 10.613], [6.238, 0.59, 9.775], [5.404, 8.738, 10.88], [7.947, 3.594, 11.026], [1.691, 2.862, 11.473], [3.788, 9.513, 7.978], [1.086, 4.467, 7.886], [6.609, 2.054, 5.325], [2.963, 7.455, 6.008], [7.882, 5.871, 14.929], [4.731, 3.863, 5.7], [2.48, 4.14, 12.012], [4.952, 5.677, 9.46], [4.02, 1.155, 5.172], [1.835, 7.672, 12.822], [6.718, 7.1, 17.387], [7.602, 8.646, 9.362], [8.201, 5.135, 7.007], [9.337, 1.757, 5.577], [6.716, 5.608, 6.438], [5.377, 4.342, 10.315], [8.079, 3.522, 7.034], [2.84, 0.066, 7.209], [6.01, 0.874, 8.2], [5.972, 3.347, 12.752], [5.057, 2.26, 5.858], [9.622, 5.495, 6.236], [9.332, 2.793, 10.77], [6.503, 4.17, 11.497], [3.342, 8.028, 7.485], [1.396, 0.926, 5.13], [5.08, 5.308, 6.425], [10.363, 3.673, 15.39], [6.668, 9.595, 10.36], [7.493, 1.018, 7.521], [4.612, 0.742, 13.774], [2.956, 8.424, 11.941], [1.676, 6.366, 6.024], [3.872, 6.697, 10.158], [3.124, 1.375, 13.776], [9.819, 3.137, 9.273], [4.261, 6.503, 5.627], [3.369, 9.386, 9.54], [2.553, 6.575, 13.789], [0.707, 5.04, 6.374], [1.248, 1.016, 16.102], [0.707, 1.94, 7.402], [0.679, 7.022, 11.881], [5.08, 1.998, 7.471], [3.487, 2.863, 14.418], [9.571, 4.767, 22.124], [5.286, 6.134, 14.626], [0.897, 3.193, 18.451], [4.319, 2.18, 23.23], [7.819, 2.181, 23.232], [2.562, 10.328, 19.96], [6.068, 6.129, 23.605], [1.377, 6.785, 15.643], [1.701, 0.627, 17.624], [4.45, 10.398, 18.083], [7.683, 4.769, 18.155], [1.044, 1.378, 19.609], [0.815, 8.904, 21.848], [9.572, 3.325, 23.654], [4.319, 8.903, 21.846], [4.066, 2.891, 18.062], [6.269, 2.301, 19.178], [4.323, 6.181, 21.646], [2.666, 2.301, 20.062], [6.719, 5.717, 12.022], [7.814, 8.902, 21.847], [9.564, 10.016, 22.132], [7.817, 6.183, 21.646], [9.565, 0.881, 23.604], [2.513, 7.634, 19.832], [0.615, 6.905, 19.391], [6.067, 10.019, 22.135], [7.824, 3.653, 21.838], [2.568, 3.322, 23.648], [9.456, 3.651, 18.566], [6.087, 10.333, 19.988], [4.343, 1.3, 19.539], [1.041, 2.65, 15.956], [0.82, 6.184, 21.645], [6.072, 4.769, 22.123], [6.068, 0.884, 23.611], [0.816, 7.426, 23.235], [9.543, 10.167, 20.04], [4.318, 7.427, 23.234], [0.723, 8.556, 18.345], [9.563, 8.571, 23.659], [5.93, 5.027, 19.974], [7.572, 6.328, 19.594], [6.136, 7.735, 19.791], [8.521, 6.337, 16.717], [0.818, 2.18, 23.228], [2.567, 6.127, 23.601], [4.322, 3.651, 21.836], [2.568, 0.88, 23.602], [0.815, 0.932, 21.645], [2.746, 8.008, 16.328], [8.028, 0.748, 19.472], [7.814, 7.427, 23.236], [2.744, 5.049, 19.812], [2.517, 4.319, 17.945], [2.567, 10.014, 22.13], [4.549, 6.899, 16.322], [4.236, 6.512, 19.669], [9.512, 2.189, 19.863], [9.576, 5.081, 19.998], [4.27, 7.887, 18.201], [1.163, 5.928, 17.752], [4.325, 0.932, 21.647], [2.567, 8.57, 23.657], [2.572, 9.112, 18.284], [9.111, 7.109, 18.62], [7.815, 0.933, 21.648], [0.82, 3.652, 21.834], [6.064, 8.574, 23.664], [2.571, 4.766, 22.123], [9.568, 6.129, 23.603], [6.07, 3.327, 23.649], [6.761, 1.345, 15.16], [9.969, 7.427, 15.902], [5.966, 9.071, 18.231], [2.596, 4.596, 13.88], [2.899, 5.302, 16.026], [6.041, 3.646, 16.304], [5.81, 3.818, 18.077], [8.844, 6.818, 10.658], [9.131, 1.199, 10.859], [1.084, 8.447, 14.044], [8.572, 1.858, 17.495], [6.237, 8.382, 13.52], [6.02, 9.938, 14.672], [5.518, 2.727, 14.487], [5.406, 8.86, 16.209], [9.314, 0.226, 13.41], [9.696, 9.029, 14.522], [8.53, 1.089, 15.737], [6.832, 6.676, 13.616], [7.549, 9.938, 17.932], [9.928, 9.213, 11.348], [0.646, 4.808, 14.553], [2.272, 0.596, 14.931], [8.009, 9.746, 15.404]]}, "run_times": ["melt and quench of 2 cells with the learned potential PET-MAD, 64 runs (168 atoms): 2,104 to 5,550 s each on 4 vCPUs (AMD EPYC, Intel Xeon).", "r²SCAN relaxation, 128 runs (168 atoms): 101 to 1,248 s each on 16 vCPUs (AMD EPYC, Intel Xeon).", "HSE06 single point, 4 runs (168 atoms): 422 to 907 s each on 16 vCPUs (AMD EPYC, Intel Xeon)."]}